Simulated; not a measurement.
{"formula": "Y2Pd9Pt", "space_group": "P4/mmm", "property": "optical response and colour of a metal", "method": {"name": "r²SCAN", "program": "dft", "known_error": "In our tests on 21 metals, its reflectance near 633 nm missed the measured one by 4 percentage points in the median, but by 19 to 28 in copper, TiN and AuAl₂, and in an earlier test by 38 in VN."}, "notes": ["The spectrum is that of independent particles, without local fields or spin–orbit coupling. The free electrons' damping isn't calculated, but taken as 0.1 eV. The transitions between bands are smeared by 0.1 eV, and their lifetimes, which would smooth peaks and dips, are left out.", "A reflectance is a flat surface's at normal incidence, and the colour is that of its mirror reflection in daylight. They and ε are means over polarisations. The film is free-standing and has that mean ε, and the sunlight is AM1.5G. The sphere is far smaller than the wavelength, and a value for a range is a mean over photon energy. The dip is the lowest clear local minimum from 390 to 750 nm, and its place is only rough.", "The lowest plasmon is taken as the first energy at which ε₁ rises through zero with an ε₂ under 2, or under 5 if that zero is sharp. The strongest peak of energy loss can lie far higher. Over 8 eV ε₁ often grazes zero, so the plasmon can be many eV wide, and another zero could have counted. Its energy hasn't been tested against measurement."], "values": {"unscreened_plasma_energy_of_free_electrons_eV": 3.55, "least_unscreened_plasma_energy_over_polarisations_eV": 2.28, "polarisation_of_plasmon_and_onset": "across c", "lowest_plasmon_eV": 8.49, "interband_onset_eV": null, "reflectance_percent": {"450 nm": 50, "550 nm": 44, "633 nm": 48, "650 nm": 50}, "permittivity_at_633_nm": {"ε1": -0.11, "ε2": 14}, "dip_in_reflectance": {"wavelength_nm": 570, "reflectance_percent": 43}, "interband_ε2": {"0.5 eV": 56, "0.75 eV": 47, "1 eV": 50, "1.25 eV": 30, "1.5 eV": 25, "2 eV": 13, "3 eV": 20, "5 eV": 8.0}, "plasmonic_quality_−ε1/ε2_at_633_nm": 0.01, "colour_CIELAB": {"L*": 73, "a*": 4, "b*": -6, "C*": 7}, "sunlight_absorbed_by_an_opaque_piece_percent": 42, "daylight_through_a_10_nm_film_percent": 30, "width_of_hyperbolic_range_eV": 0.0, "absorption_of_a_small_sphere_in_water_um2_per_um3": {"400 to 700 nm": 13, "700 to 1350 nm": 5.4}, "mean_interband_ε2_from_800_to_2500_nm": 41}, "structure": {"cell": {"a": 4.031, "c": 12.137}, "sites": [["Y", "2g", 0, 0, 0.3283], ["Pd", "1c", 0.5, 0.5, 0], ["Pd", "2e", 0, 0.5, 0.5], ["Pd", "2h", 0.5, 0.5, 0.329], ["Pd", "4i", 0, 0.5, 0.1583], ["Pt", "1a", 0, 0, 0]], "relaxed_in": "r²SCAN", "starting_structure": "a calculated one from the Alexandria database"}, "ground_state": {"method": "r²SCAN", "program": "dft", "energy_above_hull_meV_per_atom": 38, "magnetic_order": "none"}, "notes_on_the_results": {"notes": ["The free electrons' plasma energy is 3.55 eV (4.0 across c and 2.3 along c). The plasmon is given for light polarised across c, where the crystal conducts best. That polarisation's ε₁ first rises through zero at 1.98 eV, but with an ε₂ of 12 that is too damped to count as a plasmon. The lowest zero that is sharp, or has little loss, is the plasmon at 8.49 eV.", "Up to 8 eV, the mean ε₂ of the transitions between bands has a local peak of 20 at 2.9 eV. For light polarised across c, the ε₂ of the transitions between bands is already over 1 at 0.3 eV, the lowest energy that is looked at, so no onset is given. A clear window, in which it stays under 1 just above the plasmon, is looked for only where the plasmon lies under 5 eV.", "At 633 nm, by axis, ε is −0.58 + 12i across c and 0.82 + 18i along c. Depending on the polarisation, it reflects 46% across c and 51% along c, a contrast of 5 points.", "Between 0.5 and 5 eV, a small sphere of it in water absorbs with its most prominent peak at 2.00 eV, where its cross-section for each volume is 15 μm² per μm³ and ε is 0.38 + 12i for the polarisation that absorbs most. By 5 eV that cross-section has risen further, to 67. The sphere's plasmon needs ε₁ near −3.5 and a small ε₂.", "From 0.3 eV, the lowest energy that is looked at, to 1.10 eV, ε₁ is negative for one polarisation and positive for another, and that is the widest of several such stretches. But to count as hyperbolic it has to be larger in size than ε₂ in both, and no such range is 0.05 eV wide. Within that stretch it comes nearest at 0.51 eV, where ε is −36 + 72i across c and 25 + 49i along c."]}, "run_times": {"this_property": ["r²SCAN single point with independent-particle optics (12 atoms, 324 k-points, 162-point k-mesh for the optics, 222 bands, k·p interpolation between the k-points): 2.8 min on 4 vCPUs (AMD EPYC)."]}}